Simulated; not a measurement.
{"series": "interstitial H in a stack of Ge on Si(001), by its depth at interface 1, the (001) interface of Ge under Si", "what_changes": "its depth, and with it the local bonds and strain, and the potential of any built-in field, which in a glass is an accident of this small cell", "about": "These values are gathered from the members' own records, and the series may have further members that aren't given here. A pair of members is compared in the methods that have both. The methods disagree on it if two put it in opposite orders, each by more than any stated margin, and it's otherwise too close to tell if one is within that margin. Signs are counted likewise. A percentage is null where the mean size is within the margin. Agreement between methods doesn't show that they're right.", "quantities": [{"quantity": "the formation energy of charge −1, in eV, with atoms exchanged with their elements and the Fermi level at the valence edge of Ge", "methods_and_checks": ["Plane-wave PAW DFT, with waves that fade out about a cutoff of 510 eV and end at 561, the one k-point (¼, ¼, ¼) and 0.01 eV of Gaussian smearing. The meta-GGA r²SCAN and the screened hybrid HSE06 each relaxed all the atoms, at a fixed lattice. Each cell is a periodic stack of 200 to 350 atoms or so, and a charge's images are corrected for in a model of layered dielectrics. Each charge has the lowest form that a search found near that site with the charge kept at the defect. Where a level lies outside the stack's gap, one of its charges is only metastable, and may lie several eV over a form that gives its carrier to the bands. A layer's band edges are calculated apart, in the same functional on a k-mesh, and lined up by the potential at its inner atoms. They are the bulk material's, and lack a thin layer's confinement, though a monolayer's are those of the lone sheet. A crystal's have r²SCAN's shift from spin–orbit coupling, which nothing else has, and a glass's lie in the tails of its bands. Against 10 measured levels of dangling bonds at Si and SiC under SiO₂, HSE06 was 0.58 eV off on average (28% of the gap). That failed our check, as it did no better between like cases than predicting no change. On Si its +1/0 levels were on average 0.31 eV too low (28%), and its 0/−1 levels 0.13 eV too high (12%). On SiC those of a C adatom over a second-layer C, which may not be the measured centre, were 2.01 eV too high (62%). Against 46 measured levels of main-group defects in bulk crystals, placed in the middle of such stacks' channels, HSE06 gave a value for 43, and was 0.13 eV off on average (7% of the gap). That missed our marks, but beat predicting no change between like cases. Against 24 measured levels of transition metals placed likewise, HSE06 was 0.18 eV off on average (13% of the gap). That passed our check. Against 7 measured valence offsets of heterojunctions, HSE06 was 0.12 eV off on average (23% of their size). That missed our marks, but beat predicting no change between like cases. HSE06's isotropic hyperfine couplings were a median of 22% from 9 measured ones. That missed our marks, but beat predicting no change between like cases."], "members": [{"member": "7.8 Å into the Ge from interface 1, the (001) interface of Ge under Si (started beside Ge70)", "note": "In a cell of twice the area, charge 0 didn't stay at the defect or gave no result, so it may be bound only by the small cell.", "HSE06": 1.79, "HISS": 2.12, "r²SCAN": 1.58}, {"member": "4.8 Å into the Ge from interface 1, the (001) interface of Ge under Si (started beside Ge92)", "note": "In a cell of twice the area, charge 0 didn't stay at the defect or gave no result, so it may be bound only by the small cell.", "HSE06": 1.78, "HISS": 2.11, "r²SCAN": 1.57}, {"member": "0.5 Å into the Ge from interface 1, the (001) interface of Ge under Si (started beside Ge112)", "note": "In charge 0 the atoms ended in different forms in HSE06 and r²SCAN, so part of their difference is one of structure.", "HSE06": 1.59, "HISS": 1.88, "r²SCAN": 1.38}, {"member": "1.9 Å into the Si from interface 1, the (001) interface of Ge under Si (started beside Si125)", "HSE06": 1.31, "HISS": 1.6, "r²SCAN": 1.11}, {"member": "4.6 Å into the Si from interface 1, the (001) interface of Ge under Si (started beside Si148)", "HSE06": 1.47, "HISS": 1.77, "r²SCAN": 1.28}, {"member": "6.3 Å into the Si from interface 1, the (001) interface of Ge under Si (started beside Si171)", "HSE06": 1.46, "HISS": 1.77, "r²SCAN": 1.27}], "agreement": {"margin": 0.05, "all methods": {"on_each_member's_sign": {"agree": 6, "disagree": 0}, "on_each_pair's_order": {"agree": 13, "disagree": 0, "too_close_to_tell": 2}}, "HISS against HSE06": {"on_each_member's_sign": {"agree": 6, "disagree": 0}, "on_each_pair's_order": {"agree": 13, "disagree": 0, "too_close_to_tell": 2}, "mean_difference": 0.308, "mean_absolute_difference_as_percent_of_the_mean_size": 19.7, "mean_absolute_difference_in_changes_between_members_as_percent_of_their_mean_size": 9.5}, "r²SCAN against HSE06": {"on_each_member's_sign": {"agree": 6, "disagree": 0}, "on_each_pair's_order": {"agree": 13, "disagree": 0, "too_close_to_tell": 2}, "mean_difference": -0.202, "mean_absolute_difference_as_percent_of_the_mean_size": 12.9, "mean_absolute_difference_in_changes_between_members_as_percent_of_their_mean_size": 4.9}}}, {"quantity": "the level +1/−1, in eV over the valence edge of Ge", "methods_and_checks": ["Plane-wave PAW DFT, with waves that fade out about a cutoff of 510 eV and end at 561, the one k-point (¼, ¼, ¼) and 0.01 eV of Gaussian smearing. The meta-GGA r²SCAN and the screened hybrid HSE06 each relaxed all the atoms, at a fixed lattice. Each cell is a periodic stack of 200 to 350 atoms or so, and a charge's images are corrected for in a model of layered dielectrics. Each charge has the lowest form that a search found near that site with the charge kept at the defect. Where a level lies outside the stack's gap, one of its charges is only metastable, and may lie several eV over a form that gives its carrier to the bands. A layer's band edges are calculated apart, in the same functional on a k-mesh, and lined up by the potential at its inner atoms. They are the bulk material's, and lack a thin layer's confinement, though a monolayer's are those of the lone sheet. A crystal's have r²SCAN's shift from spin–orbit coupling, which nothing else has, and a glass's lie in the tails of its bands. Against 10 measured levels of dangling bonds at Si and SiC under SiO₂, HSE06 was 0.58 eV off on average (28% of the gap). That failed our check, as it did no better between like cases than predicting no change. On Si its +1/0 levels were on average 0.31 eV too low (28%), and its 0/−1 levels 0.13 eV too high (12%). On SiC those of a C adatom over a second-layer C, which may not be the measured centre, were 2.01 eV too high (62%). Against 46 measured levels of main-group defects in bulk crystals, placed in the middle of such stacks' channels, HSE06 gave a value for 43, and was 0.13 eV off on average (7% of the gap). That missed our marks, but beat predicting no change between like cases. Against 24 measured levels of transition metals placed likewise, HSE06 was 0.18 eV off on average (13% of the gap). That passed our check. Against 7 measured valence offsets of heterojunctions, HSE06 was 0.12 eV off on average (23% of their size). That missed our marks, but beat predicting no change between like cases. HSE06's isotropic hyperfine couplings were a median of 22% from 9 measured ones. That missed our marks, but beat predicting no change between like cases."], "members": [{"member": "in charge +1, 7.3 Å into the Ge from interface 1, the (001) interface of Ge under Si; in charge −1, 7.8 Å into the Ge from interface 1, the (001) interface of Ge under Si (started beside Ge70)", "note": "In a cell of twice the area, charge 0 didn't stay at the defect or gave no result, so it may be bound only by the small cell.", "HSE06": 0.0, "HISS": 0.22, "TASK": -0.03, "r²SCAN": -0.17}, {"member": "in charge +1, 5.8 Å into the Ge from interface 1, the (001) interface of Ge under Si; in charge −1, 4.8 Å into the Ge from interface 1, the (001) interface of Ge under Si (started beside Ge92)", "note": "In a cell of twice the area, charge 0 didn't stay at the defect or gave no result, so it may be bound only by the small cell.", "HSE06": 0.0, "HISS": 0.22, "TASK": -0.04, "r²SCAN": -0.18}, {"member": "in charge +1, 0.1 Å into the Ge from interface 1, the (001) interface of Ge under Si; in charge −1, 0.5 Å into the Ge from interface 1, the (001) interface of Ge under Si (started beside Ge112)", "note": "In charge 0 the atoms ended in different forms in HSE06 and r²SCAN, so part of their difference is one of structure.", "HSE06": -0.1, "HISS": 0.1, "TASK": -0.19, "r²SCAN": -0.28}, {"member": "in charge +1, 0.1 Å into the Ge from interface 1, the (001) interface of Ge under Si; in charge −1, 1.9 Å into the Si from interface 1, the (001) interface of Ge under Si (started beside Si125)", "HSE06": -0.24, "HISS": -0.04, "TASK": -0.32, "r²SCAN": -0.41}, {"member": "in charge +1, 2.8 Å into the Si from interface 1, the (001) interface of Ge under Si; in charge −1, 4.6 Å into the Si from interface 1, the (001) interface of Ge under Si (started beside Si148)", "HSE06": -0.18, "HISS": 0.04, "TASK": -0.25, "r²SCAN": -0.34}, {"member": "in charge +1, 6.8 Å into the Si from interface 1, the (001) interface of Ge under Si; in charge −1, 6.3 Å into the Si from interface 1, the (001) interface of Ge under Si (started beside Si171)", "HSE06": -0.19, "HISS": 0.03, "TASK": -0.26, "r²SCAN": -0.36}], "agreement": {"margin": 0.05, "HISS against HSE06": {"on_each_member's_sign": {"agree": 0, "disagree": 1, "too_close_to_tell": 5}, "on_each_pair's_order": {"agree": 12, "disagree": 0, "too_close_to_tell": 3}, "mean_difference": 0.213, "mean_absolute_difference_as_percent_of_the_mean_size": 180.3, "mean_absolute_difference_in_changes_between_members_as_percent_of_their_mean_size": 8.6}, "TASK against HSE06": {"on_each_member's_sign": {"agree": 4, "disagree": 0, "too_close_to_tell": 2}, "on_each_pair's_order": {"agree": 12, "disagree": 0, "too_close_to_tell": 3}, "mean_difference": -0.0633, "mean_absolute_difference_as_percent_of_the_mean_size": 53.5, "mean_absolute_difference_in_changes_between_members_as_percent_of_their_mean_size": 22.7}, "r²SCAN against HSE06": {"on_each_member's_sign": {"agree": 4, "disagree": 0, "too_close_to_tell": 2}, "on_each_pair's_order": {"agree": 12, "disagree": 0, "too_close_to_tell": 3}, "mean_difference": -0.172, "mean_absolute_difference_as_percent_of_the_mean_size": 145.1, "mean_absolute_difference_in_changes_between_members_as_percent_of_their_mean_size": 7.0}}}, {"quantity": "the level 0/−1, in eV over the valence edge of Ge", "methods_and_checks": ["Plane-wave PAW DFT, with waves that fade out about a cutoff of 510 eV and end at 561, the one k-point (¼, ¼, ¼) and 0.01 eV of Gaussian smearing. The meta-GGA r²SCAN and the screened hybrid HSE06 each relaxed all the atoms, at a fixed lattice. Each cell is a periodic stack of 200 to 350 atoms or so, and a charge's images are corrected for in a model of layered dielectrics. Each charge has the lowest form that a search found near that site with the charge kept at the defect. Where a level lies outside the stack's gap, one of its charges is only metastable, and may lie several eV over a form that gives its carrier to the bands. A layer's band edges are calculated apart, in the same functional on a k-mesh, and lined up by the potential at its inner atoms. They are the bulk material's, and lack a thin layer's confinement, though a monolayer's are those of the lone sheet. A crystal's have r²SCAN's shift from spin–orbit coupling, which nothing else has, and a glass's lie in the tails of its bands. Against 10 measured levels of dangling bonds at Si and SiC under SiO₂, HSE06 was 0.58 eV off on average (28% of the gap). That failed our check, as it did no better between like cases than predicting no change. On Si its +1/0 levels were on average 0.31 eV too low (28%), and its 0/−1 levels 0.13 eV too high (12%). On SiC those of a C adatom over a second-layer C, which may not be the measured centre, were 2.01 eV too high (62%). Against 46 measured levels of main-group defects in bulk crystals, placed in the middle of such stacks' channels, HSE06 gave a value for 43, and was 0.13 eV off on average (7% of the gap). That missed our marks, but beat predicting no change between like cases. Against 24 measured levels of transition metals placed likewise, HSE06 was 0.18 eV off on average (13% of the gap). That passed our check. Against 7 measured valence offsets of heterojunctions, HSE06 was 0.12 eV off on average (23% of their size). That missed our marks, but beat predicting no change between like cases. HSE06's isotropic hyperfine couplings were a median of 22% from 9 measured ones. That missed our marks, but beat predicting no change between like cases."], "members": [{"member": "in charge 0, 7.3 Å into the Ge from interface 1, the (001) interface of Ge under Si; in charge −1, 7.8 Å into the Ge from interface 1, the (001) interface of Ge under Si (started beside Ge70)", "note": "In HSE06 these two charges are never the lowest together. In a cell of twice the area, charge 0 didn't stay at the defect or gave no result, so it may be bound only by the small cell.", "HSE06": -0.25, "HISS": -0.01, "TASK": -0.25}, {"member": "in charge 0, 5.8 Å into the Ge from interface 1, the (001) interface of Ge under Si; in charge −1, 4.8 Å into the Ge from interface 1, the (001) interface of Ge under Si (started beside Ge92)", "note": "In HSE06 these two charges are never the lowest together. In a cell of twice the area, charge 0 didn't stay at the defect or gave no result, so it may be bound only by the small cell.", "HSE06": -0.25, "HISS": -0.01, "TASK": -0.26}, {"member": "in charge 0, 0.0 Å into the Si from interface 1, the (001) interface of Ge under Si; in charge −1, 0.5 Å into the Ge from interface 1, the (001) interface of Ge under Si (started beside Ge112)", "note": "In HSE06 these two charges are never the lowest together. In charge 0 the atoms ended in different forms in HSE06 and r²SCAN, so part of their difference is one of structure.", "HSE06": -0.33, "HISS": -0.12, "TASK": -0.39, "r²SCAN": -0.53}, {"member": "in charge 0, 2.7 Å into the Si from interface 1, the (001) interface of Ge under Si; in charge −1, 1.9 Å into the Si from interface 1, the (001) interface of Ge under Si (started beside Si125)", "note": "In HSE06 these two charges are never the lowest together.", "HSE06": -0.53, "HISS": -0.3, "TASK": -0.54, "r²SCAN": -0.6}, {"member": "in charge 0, 4.1 Å into the Si from interface 1, the (001) interface of Ge under Si; in charge −1, 4.6 Å into the Si from interface 1, the (001) interface of Ge under Si (started beside Si148)", "note": "In HSE06 these two charges are never the lowest together.", "HSE06": -0.34, "HISS": -0.1, "TASK": -0.33, "r²SCAN": -0.41}, {"member": "in charge 0, 6.8 Å into the Si from interface 1, the (001) interface of Ge under Si; in charge −1, 6.3 Å into the Si from interface 1, the (001) interface of Ge under Si (started beside Si171)", "note": "In HSE06 these two charges are never the lowest together.", "HSE06": -0.35, "HISS": -0.11, "TASK": -0.35, "r²SCAN": -0.43}], "agreement": {"margin": 0.05, "HISS against HSE06": {"on_each_member's_sign": {"agree": 4, "disagree": 0, "too_close_to_tell": 2}, "on_each_pair's_order": {"agree": 11, "disagree": 0, "too_close_to_tell": 4}, "mean_difference": 0.233, "mean_absolute_difference_as_percent_of_the_mean_size": 68.3, "mean_absolute_difference_in_changes_between_members_as_percent_of_their_mean_size": 10.5}, "TASK against HSE06": {"on_each_member's_sign": {"agree": 6, "disagree": 0}, "on_each_pair's_order": {"agree": 11, "disagree": 0, "too_close_to_tell": 4}, "mean_difference": -0.0117, "mean_absolute_difference_as_percent_of_the_mean_size": 4.4, "mean_absolute_difference_in_changes_between_members_as_percent_of_their_mean_size": 22.8}, "r²SCAN against HSE06": {"on_each_member's_sign": {"agree": 4, "disagree": 0}, "on_each_pair's_order": {"agree": 3, "disagree": 0, "too_close_to_tell": 3}, "mean_difference": -0.105, "mean_absolute_difference_as_percent_of_the_mean_size": 27.1, "mean_absolute_difference_in_changes_between_members_as_percent_of_their_mean_size": 65.6}}}, {"quantity": "the formation energy of charge +1, in eV, with atoms exchanged with their elements and the Fermi level at the valence edge of Ge", "methods_and_checks": ["Plane-wave PAW DFT, with waves that fade out about a cutoff of 510 eV and end at 561, the one k-point (¼, ¼, ¼) and 0.01 eV of Gaussian smearing. The meta-GGA r²SCAN and the screened hybrid HSE06 each relaxed all the atoms, at a fixed lattice. Each cell is a periodic stack of 200 to 350 atoms or so, and a charge's images are corrected for in a model of layered dielectrics. Each charge has the lowest form that a search found near that site with the charge kept at the defect. Where a level lies outside the stack's gap, one of its charges is only metastable, and may lie several eV over a form that gives its carrier to the bands. A layer's band edges are calculated apart, in the same functional on a k-mesh, and lined up by the potential at its inner atoms. They are the bulk material's, and lack a thin layer's confinement, though a monolayer's are those of the lone sheet. A crystal's have r²SCAN's shift from spin–orbit coupling, which nothing else has, and a glass's lie in the tails of its bands. Against 10 measured levels of dangling bonds at Si and SiC under SiO₂, HSE06 was 0.58 eV off on average (28% of the gap). That failed our check, as it did no better between like cases than predicting no change. On Si its +1/0 levels were on average 0.31 eV too low (28%), and its 0/−1 levels 0.13 eV too high (12%). On SiC those of a C adatom over a second-layer C, which may not be the measured centre, were 2.01 eV too high (62%). Against 46 measured levels of main-group defects in bulk crystals, placed in the middle of such stacks' channels, HSE06 gave a value for 43, and was 0.13 eV off on average (7% of the gap). That missed our marks, but beat predicting no change between like cases. Against 24 measured levels of transition metals placed likewise, HSE06 was 0.18 eV off on average (13% of the gap). That passed our check. Against 7 measured valence offsets of heterojunctions, HSE06 was 0.12 eV off on average (23% of their size). That missed our marks, but beat predicting no change between like cases. HSE06's isotropic hyperfine couplings were a median of 22% from 9 measured ones. That missed our marks, but beat predicting no change between like cases."], "members": [{"member": "7.3 Å into the Ge from interface 1, the (001) interface of Ge under Si (started beside Ge70)", "note": "In a cell of twice the area, charge 0 didn't stay at the defect or gave no result, so it may be bound only by the small cell.", "HSE06": 1.79, "HISS": 1.68, "r²SCAN": 1.92}, {"member": "5.8 Å into the Ge from interface 1, the (001) interface of Ge under Si (started beside Ge92)", "note": "In a cell of twice the area, charge 0 didn't stay at the defect or gave no result, so it may be bound only by the small cell.", "HSE06": 1.79, "HISS": 1.68, "r²SCAN": 1.92}, {"member": "0.1 Å into the Ge from interface 1, the (001) interface of Ge under Si (started beside Ge112)", "note": "In charge 0 the atoms ended in different forms in HSE06 and r²SCAN, so part of their difference is one of structure.", "HSE06": 1.79, "HISS": 1.67, "r²SCAN": 1.93}, {"member": "0.1 Å into the Ge from interface 1, the (001) interface of Ge under Si (started beside Si125)", "HSE06": 1.79, "HISS": 1.67, "r²SCAN": 1.93}, {"member": "2.8 Å into the Si from interface 1, the (001) interface of Ge under Si (started beside Si148)", "HSE06": 1.82, "HISS": 1.69, "r²SCAN": 1.95}, {"member": "6.8 Å into the Si from interface 1, the (001) interface of Ge under Si (started beside Si171)", "HSE06": 1.84, "HISS": 1.71, "r²SCAN": 1.98}], "agreement": {"margin": 0.05, "all methods": {"on_each_member's_sign": {"agree": 6, "disagree": 0}, "on_each_pair's_order": {"agree": 0, "disagree": 0, "too_close_to_tell": 15}}, "HISS against HSE06": {"on_each_member's_sign": {"agree": 6, "disagree": 0}, "on_each_pair's_order": {"agree": 0, "disagree": 0, "too_close_to_tell": 15}, "mean_difference": -0.12, "mean_absolute_difference_as_percent_of_the_mean_size": 6.7, "mean_absolute_difference_in_changes_between_members_as_percent_of_their_mean_size": null}, "r²SCAN against HSE06": {"on_each_member's_sign": {"agree": 6, "disagree": 0}, "on_each_pair's_order": {"agree": 0, "disagree": 0, "too_close_to_tell": 15}, "mean_difference": 0.135, "mean_absolute_difference_as_percent_of_the_mean_size": 7.5, "mean_absolute_difference_in_changes_between_members_as_percent_of_their_mean_size": null}}}, {"quantity": "the level +1/0, in eV over the valence edge of Ge", "methods_and_checks": ["Plane-wave PAW DFT, with waves that fade out about a cutoff of 510 eV and end at 561, the one k-point (¼, ¼, ¼) and 0.01 eV of Gaussian smearing. The meta-GGA r²SCAN and the screened hybrid HSE06 each relaxed all the atoms, at a fixed lattice. Each cell is a periodic stack of 200 to 350 atoms or so, and a charge's images are corrected for in a model of layered dielectrics. Each charge has the lowest form that a search found near that site with the charge kept at the defect. Where a level lies outside the stack's gap, one of its charges is only metastable, and may lie several eV over a form that gives its carrier to the bands. A layer's band edges are calculated apart, in the same functional on a k-mesh, and lined up by the potential at its inner atoms. They are the bulk material's, and lack a thin layer's confinement, though a monolayer's are those of the lone sheet. A crystal's have r²SCAN's shift from spin–orbit coupling, which nothing else has, and a glass's lie in the tails of its bands. Against 10 measured levels of dangling bonds at Si and SiC under SiO₂, HSE06 was 0.58 eV off on average (28% of the gap). That failed our check, as it did no better between like cases than predicting no change. On Si its +1/0 levels were on average 0.31 eV too low (28%), and its 0/−1 levels 0.13 eV too high (12%). On SiC those of a C adatom over a second-layer C, which may not be the measured centre, were 2.01 eV too high (62%). Against 46 measured levels of main-group defects in bulk crystals, placed in the middle of such stacks' channels, HSE06 gave a value for 43, and was 0.13 eV off on average (7% of the gap). That missed our marks, but beat predicting no change between like cases. Against 24 measured levels of transition metals placed likewise, HSE06 was 0.18 eV off on average (13% of the gap). That passed our check. Against 7 measured valence offsets of heterojunctions, HSE06 was 0.12 eV off on average (23% of their size). That missed our marks, but beat predicting no change between like cases. HSE06's isotropic hyperfine couplings were a median of 22% from 9 measured ones. That missed our marks, but beat predicting no change between like cases."], "members": [{"member": "in charge +1, 7.3 Å into the Ge from interface 1, the (001) interface of Ge under Si; in charge 0, 7.3 Å into the Ge from interface 1, the (001) interface of Ge under Si (started beside Ge70)", "note": "In HSE06 these two charges are never the lowest together. In a cell of twice the area, charge 0 didn't stay at the defect or gave no result, so it may be bound only by the small cell.", "HSE06": 0.25, "HISS": 0.45, "TASK": 0.19}, {"member": "in charge +1, 5.8 Å into the Ge from interface 1, the (001) interface of Ge under Si; in charge 0, 5.8 Å into the Ge from interface 1, the (001) interface of Ge under Si (started beside Ge92)", "note": "In HSE06 these two charges are never the lowest together. In a cell of twice the area, charge 0 didn't stay at the defect or gave no result, so it may be bound only by the small cell.", "HSE06": 0.24, "HISS": 0.45, "TASK": 0.18}, {"member": "in charge +1, 0.1 Å into the Ge from interface 1, the (001) interface of Ge under Si; in charge 0, 0.0 Å into the Si from interface 1, the (001) interface of Ge under Si (started beside Ge112)", "note": "In HSE06 these two charges are never the lowest together. In charge 0 the atoms ended in different forms in HSE06 and r²SCAN, so part of their difference is one of structure.", "HSE06": 0.13, "HISS": 0.33, "TASK": 0.01, "r²SCAN": -0.02}, {"member": "in charge +1, 0.1 Å into the Ge from interface 1, the (001) interface of Ge under Si; in charge 0, 2.7 Å into the Si from interface 1, the (001) interface of Ge under Si (started beside Si125)", "note": "In HSE06 these two charges are never the lowest together.", "HSE06": 0.04, "HISS": 0.23, "TASK": -0.1, "r²SCAN": -0.21}, {"member": "in charge +1, 2.8 Å into the Si from interface 1, the (001) interface of Ge under Si; in charge 0, 4.1 Å into the Si from interface 1, the (001) interface of Ge under Si (started beside Si148)", "note": "In HSE06 these two charges are never the lowest together.", "HSE06": -0.02, "HISS": 0.18, "TASK": -0.16, "r²SCAN": -0.27}, {"member": "in charge +1, 6.8 Å into the Si from interface 1, the (001) interface of Ge under Si; in charge 0, 6.8 Å into the Si from interface 1, the (001) interface of Ge under Si (started beside Si171)", "note": "In HSE06 these two charges are never the lowest together.", "HSE06": -0.03, "HISS": 0.17, "TASK": -0.18, "r²SCAN": -0.28}], "agreement": {"margin": 0.05, "HISS against HSE06": {"on_each_member's_sign": {"agree": 3, "disagree": 0, "too_close_to_tell": 3}, "on_each_pair's_order": {"agree": 12, "disagree": 0, "too_close_to_tell": 3}, "mean_difference": 0.2, "mean_absolute_difference_as_percent_of_the_mean_size": 169.0, "mean_absolute_difference_in_changes_between_members_as_percent_of_their_mean_size": 4.4}, "TASK against HSE06": {"on_each_member's_sign": {"agree": 2, "disagree": 0, "too_close_to_tell": 4}, "on_each_pair's_order": {"agree": 13, "disagree": 0, "too_close_to_tell": 2}, "mean_difference": -0.112, "mean_absolute_difference_as_percent_of_the_mean_size": 94.4, "mean_absolute_difference_in_changes_between_members_as_percent_of_their_mean_size": 31.3}, "r²SCAN against HSE06": {"on_each_member's_sign": {"agree": 0, "disagree": 0, "too_close_to_tell": 4}, "on_each_pair's_order": {"agree": 5, "disagree": 0, "too_close_to_tell": 1}, "mean_difference": -0.225, "mean_absolute_difference_as_percent_of_the_mean_size": 409.1, "mean_absolute_difference_in_changes_between_members_as_percent_of_their_mean_size": 55.6}}}, {"quantity": "the formation energy of charge 0, in eV, with atoms exchanged with their elements", "methods_and_checks": ["Plane-wave PAW DFT, with waves that fade out about a cutoff of 510 eV and end at 561, the one k-point (¼, ¼, ¼) and 0.01 eV of Gaussian smearing. The meta-GGA r²SCAN and the screened hybrid HSE06 each relaxed all the atoms, at a fixed lattice. Each cell is a periodic stack of 200 to 350 atoms or so, and a charge's images are corrected for in a model of layered dielectrics. Each charge has the lowest form that a search found near that site with the charge kept at the defect. Where a level lies outside the stack's gap, one of its charges is only metastable, and may lie several eV over a form that gives its carrier to the bands. A layer's band edges are calculated apart, in the same functional on a k-mesh, and lined up by the potential at its inner atoms. They are the bulk material's, and lack a thin layer's confinement, though a monolayer's are those of the lone sheet. A crystal's have r²SCAN's shift from spin–orbit coupling, which nothing else has, and a glass's lie in the tails of its bands. Against 10 measured levels of dangling bonds at Si and SiC under SiO₂, HSE06 was 0.58 eV off on average (28% of the gap). That failed our check, as it did no better between like cases than predicting no change. On Si its +1/0 levels were on average 0.31 eV too low (28%), and its 0/−1 levels 0.13 eV too high (12%). On SiC those of a C adatom over a second-layer C, which may not be the measured centre, were 2.01 eV too high (62%). Against 46 measured levels of main-group defects in bulk crystals, placed in the middle of such stacks' channels, HSE06 gave a value for 43, and was 0.13 eV off on average (7% of the gap). That missed our marks, but beat predicting no change between like cases. Against 24 measured levels of transition metals placed likewise, HSE06 was 0.18 eV off on average (13% of the gap). That passed our check. Against 7 measured valence offsets of heterojunctions, HSE06 was 0.12 eV off on average (23% of their size). That missed our marks, but beat predicting no change between like cases. HSE06's isotropic hyperfine couplings were a median of 22% from 9 measured ones. That missed our marks, but beat predicting no change between like cases."], "members": [{"member": "7.3 Å into the Ge from interface 1, the (001) interface of Ge under Si (started beside Ge70)", "note": "In a cell of twice the area, charge 0 didn't stay at the defect or gave no result, so it may be bound only by the small cell.", "HSE06": 2.04, "HISS": 2.13}, {"member": "5.8 Å into the Ge from interface 1, the (001) interface of Ge under Si (started beside Ge92)", "note": "In a cell of twice the area, charge 0 didn't stay at the defect or gave no result, so it may be bound only by the small cell.", "HSE06": 2.03, "HISS": 2.13}, {"member": "0.0 Å into the Si from interface 1, the (001) interface of Ge under Si (started beside Ge112)", "note": "In charge 0 the atoms ended in different forms in HSE06 and r²SCAN, so part of their difference is one of structure.", "HSE06": 1.92, "HISS": 2.0, "r²SCAN": 1.91}, {"member": "2.7 Å into the Si from interface 1, the (001) interface of Ge under Si (started beside Si125)", "HSE06": 1.83, "HISS": 1.9, "r²SCAN": 1.72}, {"member": "4.1 Å into the Si from interface 1, the (001) interface of Ge under Si (started beside Si148)", "HSE06": 1.81, "HISS": 1.87, "r²SCAN": 1.69}, {"member": "6.8 Å into the Si from interface 1, the (001) interface of Ge under Si (started beside Si171)", "HSE06": 1.81, "HISS": 1.88, "r²SCAN": 1.7}], "agreement": {"margin": 0.05, "all methods": {"on_each_member's_sign": {"agree": 6, "disagree": 0}, "on_each_pair's_order": {"agree": 11, "disagree": 0, "too_close_to_tell": 4}}, "HISS against HSE06": {"on_each_member's_sign": {"agree": 6, "disagree": 0}, "on_each_pair's_order": {"agree": 11, "disagree": 0, "too_close_to_tell": 4}, "mean_difference": 0.0783, "mean_absolute_difference_as_percent_of_the_mean_size": 4.1, "mean_absolute_difference_in_changes_between_members_as_percent_of_their_mean_size": 14.2}, "r²SCAN against HSE06": {"on_each_member's_sign": {"agree": 4, "disagree": 0}, "on_each_pair's_order": {"agree": 3, "disagree": 0, "too_close_to_tell": 3}, "mean_difference": -0.0875, "mean_absolute_difference_as_percent_of_the_mean_size": 4.7, "mean_absolute_difference_in_changes_between_members_as_percent_of_their_mean_size": 94.3}}}]}